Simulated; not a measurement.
{"formula": "Rb2Li2ZrS4", "space_group": "C2/m", "property": "electric field gradients and quadrupole couplings", "method": {"name": "r²SCAN", "program": "dft", "known_error": "In our tests on 74 crystals, 83 quadrupole couplings of various elements lay typically 10% from the measured ones, and within 25% four times in five, though small ones can be far off."}, "notes": ["The gradients are for atoms at rest. Vzz is the tensor's principal value of largest size. A coupling is the size of eQVzz/h, for the isotope's tabulated quadrupole moment Q (Stone, IAEA, INDC(NDS)-0833, 2021). A site's number counts its element's sites in the structure's order.", "The remaining notes are on the crystal's structure and ground state.", "The gap in r²SCAN is typically 20 to 30% too narrow, by our tests."], "structure": {"cell": {"a": 14.549, "b": 3.932, "c": 7.628, "beta": 109.23}, "sites": [["Rb", "4i", 0.1378, 0, 0.561], ["Li", "4i", 0.3201, 0, 0.0164], ["Zr", "2a", 0, 0, 0], ["S", "4i", 0.1867, 0, 0.1575], ["S", "4i", 0.4845, 0, 0.2184]], "relaxed_in": "r²SCAN", "starting_structure": "a calculated one from the Alexandria database"}, "values": {"sites": {"Rb": {"Vzz_1e21_V_per_m2": -4.01, "asymmetry": 0.16, "isotope": "87Rb", "quadrupole_coupling_size_MHz": 12.9, "highest_NQR_line_MHz": 6.5}, "Li": {"Vzz_1e21_V_per_m2": -0.047, "asymmetry": 0.23, "Vzz_axis": "along b", "isotope": "7Li", "quadrupole_coupling_size_MHz": 0.045, "highest_NQR_line_MHz": 0.023}, "Zr": {"Vzz_1e21_V_per_m2": -5.16, "asymmetry": 0.6, "isotope": "91Zr", "quadrupole_coupling_size_MHz": 22.0, "highest_NQR_line_MHz": 6.21}, "S1": {"Vzz_1e21_V_per_m2": -2.25, "asymmetry": 0.61, "isotope": "33S", "quadrupole_coupling_size_MHz": 3.78, "highest_NQR_line_MHz": 2.0}, "S2": {"Vzz_1e21_V_per_m2": -3.32, "asymmetry": 0.73, "isotope": "33S", "quadrupole_coupling_size_MHz": 5.56, "highest_NQR_line_MHz": 3.02}}}, "ground_state": {"method": "r²SCAN", "program": "dft", "energy_above_hull_meV_per_atom": 6, "magnetic_order": "none"}, "run_times": {"this_property": ["r²SCAN single point with electric field gradients (9 atoms, 200 k-points): 17 s on 4 vCPUs (Intel Xeon)."]}}